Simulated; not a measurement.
{"formula": "CrW3(PO4)6", "space_group": "P1", "property": "relaxed structure and formation energy", "method": {"name": "r²SCAN+U (U = 1 eV on Cr and 3 eV on W)", "program": "dft", "known_error": "On oxides and halides with a U in our tests, it missed measured formation enthalpies by 0.03 eV per atom and volumes by 1% on average. Its competing phases and elements may have used any of our builds. Put on one zero, their energies agreed within 0.13 meV per atom in nine of ten, but about one magnetic run in fifty ended in another state."}, "notes": ["DFT took every step of the relaxation. No distortion of lower symmetry was looked for, except any that an order of spins or orbitals brings, so the crystal may be unstable against one.", "The values with spin–orbit coupling rest on a further run, with no atom moved and the spins started along c. All the others leave it out.", "The hull is built from a list of measured and predicted phases of these elements, in the same method. Most of those were relaxed by a learned potential and then loosely by DFT, which in a few left the potential's cell as it was.", "The energies of the metals with a U, and of O₂, F₂ and Cl₂, each have a shift that is fitted to measured formation enthalpies.", "A label such as W1 counts that element's sites, in the structure's order.", "The formation energy is relative to Cr's fitted energy, W's fitted energy, black P (measured enthalpies usually start from red P or else from white P, which lies higher) and O₂'s fitted energy.", "The formation energy isn't corrected for spin–orbit coupling.", "The gap in r²SCAN+U may be too narrow, but a U on Mo or W can also open a gap in a crystal that is really a metal.", "The magnetic orders were compared without spin–orbit coupling, which is strong on W, and can change which is lowest.", "r²SCAN+U can choose the wrong magnetic order, or give one to a crystal that really has none.", "With a U, an order of the d orbitals can distort a crystal far more than it really does."], "caution": "Some of these results are doubtful; see the notes after them.", "structure": {"cell": {"a": 8.52, "b": 8.533, "c": 8.801, "alpha": 118.65, "beta": 90.06, "gamma": 119.77}, "sites": [["Cr", "1a", 0, 0, 0], ["W", "1a", 0.2103, 0.4232, 0.6429], ["W", "1a", 0.5, 0.9943, 0.4913], ["W", "1a", 0.7097, 0.4153, 0.1318], ["P", "1a", 0.1105, 0.4858, 0.3058], ["P", "1a", 0.3132, 0.2016, 0.8145], ["P", "1a", 0.3817, 0.2027, 0.3092], ["P", "1a", 0.6095, 0.9272, 0.8234], ["P", "1a", 0.8245, 0.9279, 0.3133], ["P", "1a", 0.8854, 0.4957, 0.8136], ["O", "1a", 0.0776, 0.5221, 0.7887], ["O", "1a", 0.1158, 0.3121, 0.1468], ["O", "1a", 0.139, 0.4957, 0.482], ["O", "1a", 0.1559, 0.0403, 0.8404], ["O", "1a", 0.2063, 0.0401, 0.148], ["O", "1a", 0.2618, 0.7043, 0.3382], ["O", "1a", 0.2823, 0.3613, 0.8091], ["O", "1a", 0.3454, 0.3297, 0.486], ["O", "1a", 0.3513, 0.0865, 0.6384], ["O", "1a", 0.4457, 0.0781, 0.3436], ["O", "1a", 0.4509, 0.7095, 0.7894], ["O", "1a", 0.5037, 0.3524, 0.9763], ["O", "1a", 0.5515, 0.3752, 0.2939], ["O", "1a", 0.5572, 0.9273, 0.6521], ["O", "1a", 0.5962, 0.0983, 0.9869], ["O", "1a", 0.6295, 0.8829, 0.3362], ["O", "1a", 0.7349, 0.2897, 0.6324], ["O", "1a", 0.7999, 0.9624, 0.845], ["O", "1a", 0.82, 0.7292, 0.2729], ["O", "1a", 0.8491, 0.9675, 0.1635], ["O", "1a", 0.8594, 0.4508, 0.9636], ["O", "1a", 0.8855, 0.6847, 0.8494], ["O", "1a", 0.9148, 0.4582, 0.2689], ["O", "1a", 0.9809, 0.1212, 0.4985]], "relaxed_in": "r²SCAN+U (U = 1 eV on Cr and 3 eV on W)", "before_relaxation": {"source": "a calculated one from the Materials Project", "space_group": "R3", "cell": {"a": 8.756, "c": 21.984}, "sites": [["Cr", "3a", 0, 0, 0], ["W", "3a", 0, 0, 0.2154], ["W", "3a", 0, 0, 0.5001], ["W", "3a", 0, 0, 0.715], ["P", "9b", 0.0006, 0.2827, 0.1057], ["P", "9b", 0.0063, 0.7134, 0.6077], ["O", "9b", 0.0232, 0.8249, 0.5504], ["O", "9b", 0.0275, 0.1969, 0.7676], ["O", "9b", 0.0299, 0.8315, 0.2673], ["O", "9b", 0.0313, 0.2029, 0.0501], ["O", "9b", 0.1593, 0.4648, 0.8316], ["O", "9b", 0.1605, 0.6948, 0.331], ["O", "9b", 0.1619, 0.47, 0.1149], ["O", "9b", 0.1671, 0.6963, 0.6127]]}}, "values": {"formation_energy_eV_per_atom": -2.364, "energy_above_hull_meV_per_atom": 4, "band_gap_eV": 1.48, "gap_is_direct": false, "least_direct_gap_eV": 1.54, "density_g_per_cm3": 4.21, "volume_Å3_per_atom": 13.61, "magnetic_order": "ferrimagnetic", "kind_of_order_is_decided_in_this_method": false, "net_moment_μB_per_formula_unit": 0.0, "band_gap_with_spin_orbit_eV": 1.46, "dimensions_of_bonding": 3, "is_polar": true, "nearest_neighbours_Å": {"P–O": 1.49, "W–O": 1.88, "Cr–O": 1.96}, "neighbours": {"Cr": "6 O (2 at 1.96, 2 at 1.97 and 2 at 1.98 Å) [CrO₆ octahedron]", "W1, W2 and W3": "6 O at 1.88 to 2.00 Å [WO₆ octahedron, angles 86 to 94°]", "P1, P2, P3, P4, P5 and P6": "4 O at 1.49 to 1.58 Å", "O1, O3, O6, O7, O8, O9, O10, O11, O12, O13, O14, O15, O16, O17, O19, O21, O23 and O24": "1 P at 1.52 to 1.58 Å and 1 W at 1.88 to 2.00 Å (P–O–W 141 to 165°)", "O2, O4, O5, O18, O20 and O22": "1 P at 1.49 to 1.50 Å and 1 Cr at 1.96 to 1.98 Å (P–O–Cr 143 to 150°)"}, "lowest_mixture_of_other_formulas": [{"formula": "WO(PO4)", "space_group": "P2_12_12_1", "share_of_atoms": 0.618, "formation_energy_eV_per_atom": -2.329, "structure_is_from": "the Materials Project"}, {"formula": "CrP3O9", "space_group": "P2_1/c", "share_of_atoms": 0.382, "formation_energy_eV_per_atom": -2.431, "structure_is_from": "the Materials Project"}], "energy_above_that_mixture_meV_per_atom": 4}, "notes_on_the_results": {"notes": ["The crystal's relaxation began in space group R3 with 34 atoms in the primitive cell, and didn't keep that symmetry.", "Through its 6 O, Cr shares corners with 6 P. Through its 6 O, each W shares corners with 6 P. Through its 4 O, each P shares corners with 1 Cr and 3 W.", "Another structure of this formula, one from the Materials Project in space group R3, lies 3 meV per atom above the crystal, which counts as a tie, and has nearly the same volume.", "The magnetic order is undecided, since the lowest states are too close to rank with confidence.", "Occupations of the d shells' natural orbitals, out of 1 for each spin, with U = 1 eV on Cr and 3 eV on W: Cr, majority 0.97 × 3, 0.26 × 2 and minority 0.22, 0.21, 0.08 × 3; W1, majority 0.97, 0.35, 0.33, 0.29, 0.28 and minority 0.34, 0.33, 0.25 × 2, 0.19; W2, majority 0.96, 0.35, 0.33, 0.29 × 2 and minority 0.34, 0.33, 0.25 × 2, 0.19; W3, majority 0.97, 0.36, 0.33, 0.29, 0.28 and minority 0.34, 0.33, 0.25 × 2, 0.19.", "The electrons with a U may settle in several states, and this is the lowest that a search found in this cell. The orbitals with a U have less symmetry than the starting structure, and the atoms were free to follow.", "The band gap is indirect, from the zone-boundary point k = (0.5, 0, −0.5) to the zone-boundary point k = (0, 0.5, 0). Both edges of the gap belong to the spin of the negative moments. The least direct gap within one spin lies at the zone-boundary point k = (0, 0.5, 0). Here k is in the reciprocal axes of the conventional cell."]}, "run_times": {"relaxation_and_ground_state": ["The learned potential PET-OMat, first guess at the structure, which DFT may not use (34 atoms): 16 s on 4 vCPUs (Intel Xeon).", "r²SCAN+U single point, 20 runs: from 24 s (34 atoms, 3×3×3 k-mesh, spin-polarised) to 3.1 min (34 atoms, 25 k-points, spin-polarised) on 4 vCPUs, summing to 32 min.", "r²SCAN+U single point, 65 runs (spin-polarised): from 10 s (34 atoms, 3×3×3 k-mesh) to 6.5 min (136 atoms, 36 k-points) on 16 vCPUs, summing to 61 min.", "r²SCAN+U single point, 10 runs (spin-polarised): from 4 s (34 atoms, 3×3×3 k-mesh, light settings) to 10 s (68 atoms, 60 k-points) on one H100 GPU, summing to 65 s.", "r²SCAN+U search for the lowest filling of the orbitals, 5 runs (spin-polarised, light settings): from 70 s (34 atoms, 8 k-points) to 58 min (34 atoms, 9 k-points) on 4 vCPUs, summing to 85 min.", "r²SCAN+U search for the lowest filling of the orbitals (34 atoms, 8 k-points, spin-polarised, light settings): 20 s on one H100 GPU.", "r²SCAN+U relaxation, 3 runs (spin-polarised): from 5 s (34 atoms, 3×3×3 k-mesh, 5 steps) to 15 s (68 atoms, 12 k-points, 14 steps) on one H100 GPU, summing to 32 s.", "r²SCAN+U relaxation, 4 runs (spin-polarised): from 16 s (34 atoms, 16 k-points, 7 steps) to 4.8 min (68 atoms, 12 k-points, 20 steps) on 16 vCPUs, summing to 9.2 min.", "r²SCAN+U single point (34 atoms, 3×3×3 k-mesh, light settings): 50 s on 4 vCPUs (AMD EPYC).", "r²SCAN+U single point (68 atoms, 16 k-points, spin-polarised, light settings): 26 s on 16 vCPUs (AMD EPYC).", "r²SCAN+U single point with band energies (34 atoms, 108 k-points, bands at 119 k-points, spin-polarised): 8 s on one H100 GPU.", "r²SCAN+U single point with band energies, 2 runs (34 atoms, spin-polarised): 32 s (3×3×3 k-mesh, bands at 15 k-points) and 5.3 min (108 k-points, bands at 52 k-points) on 16 vCPUs (AMD EPYC).", "r²SCAN+U+SOC single point with band energies (34 atoms, 3×3×3 k-mesh, bands at 15 k-points): 7.3 min on 16 vCPUs (AMD EPYC).", "Together these used 30 vCPU-hours and 2.1 min of an H100."]}}